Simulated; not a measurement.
{"formula": "K2Na2TeS", "space_group": "P4mm", "property": "Bader charges", "method": {"name": "r²SCAN+rVV10, with Bader's analysis of the density", "program": "our DFT code", "known_error": "In our tests on over 100 crystals, our DFT code's and VASP's mean charges of an element differed by 0.01 e in the median, and by about 0.3 e at most, in perchlorates, where our DFT code's match a calculation with all the electrons."}, "notes": ["A Bader charge is not an oxidation state: in a salt it's usually smaller, and in an alloy it also counts how the atoms share the space.", "Our own script averages the atoms' charges, and gives any maximum of the density on a bond between two like atoms of a non-metal or metalloid to those atoms.", "The values leave out spin–orbit coupling.", "The remaining notes are on the crystal's structure and ground state.", "The gap in r²SCAN+rVV10 is typically 20 to 30% too narrow, by our tests.", "With spin–orbit coupling a gap in r²SCAN+rVV10 is usually too narrow, so it needn't be nearer the real one than the gap without."], "structure": {"cell": {"a": 4.772, "c": 7.825}, "sites": [["K", "1a", 0, 0, 0], ["K", "1b", 0.5, 0.5, 0.2908], ["Na", "2c", 0.5, 0, 0.681], ["Te", "1a", 0, 0, 0.4362], ["S", "1b", 0.5, 0.5, 0.8785]], "relaxed_in": "r²SCAN+rVV10", "starting_structure": "a calculated one from the Open Quantum Materials Database"}, "values": {"mean_charges_e": {"K": 0.78, "Na": 0.81, "Te": -1.57, "S": -1.62}, "mean_basin_volumes_Å3": {"K": 24.2, "Na": 10.1, "Te": 61.1, "S": 48.5}}, "ground_state": {"method": "r²SCAN+rVV10", "program": "our DFT code", "energy_above_hull_meV_per_atom": 36, "magnetic_order": "none"}, "run_times": {"this_property": ["Our DFT code, r²SCAN+rVV10 single point with Bader charges (6 atoms, 216 k-points): 15 s on 4 vCPUs (Intel Xeon)."]}}